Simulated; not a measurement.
{"series": "A molecule breaks one of a surface atom's bonds (the proton's relay: none; the surface: β-Si₃N₄(0001) with 6.0 F and 6.0 NH per nm²; the site: 1; the bond: to *N (a back bond); the atom's end groups: F₃; the atom's bonds to the solid: 1; the earlier steps: 2 × HF)", "what_changes": "the etchant", "about": "These values are gathered from the members' own records, and the series may have further members that aren't given here. A pair of members is compared in the methods that have both. The methods disagree on it if two put it in opposite orders, each by more than any stated margin, and it's otherwise too close to tell if one is within that margin. Signs are counted likewise. A percentage is null where the mean size is within the margin. Agreement between methods doesn't show that they're right.", "quantities": [{"quantity": "the barrier from the lowest earlier minimum on the surface to the saddle, in eV", "methods_and_checks": ["Plane-wave PAW DFT on slabs in VASP 6.6.1, with no zero-point terms. A learned potential proposed the structures, r²SCAN+rVV10 converged them, and any other method is a single point on those. Where 17 saddles from the same search were set against experiments, mostly for small molecules on silicon and metals, r²SCAN+rVV10's energy from the gas was off by 0.38 eV on average (70% of their mean size), and too low in 16. Against seven measured activation energies of eliminations from silanes, halodisilanes and germanes in the gas, r²SCAN+rVV10 with zero-point terms was off by 0.18 eV on average (8%), and missed our mark on the changes between like reactions (0.28 eV off, or about 100% of their mean size). On those molecules ωB97M-V (7%) and CCSD(T) (5%) met our marks. The highest step of one atom's removal didn't predict the measured activation energies of eight whole etches of Si and SiO₂, and missed our mark. Three of those, all by halogens or their atoms, had a stage for which no path to a stable product was found, and the other five were off by 0.8 eV on average (about 80%). These checks, and any counts of repeated searches, are from calculations in our DFT code, another code. The quickest 26 of 28 steps that were searched afresh in both codes had the same sort of outcome, though in one a search found only a part of the path. Their r²SCAN+rVV10 barriers and other energies differed by a mean 0.018 eV (under 2%), and by at most 0.05 eV but for two reaction energies (0.13 and 0.28 eV), whose searches probably found different products. The other 2 weren't compared. RPBE has no dispersion term, so can put a state that dispersion binds, as it does a large adsorbed molecule, far too high. The methods' agreement is therefore also counted without it. A value “on a cluster” is a hybrid's on the slab, corrected to the named method on a cluster that is cut from it, and so isn't independent of that hybrid's."], "members": [{"member": "CF₄", "note": "Its own record lists a doubt.", "r²SCAN+rVV10": 3.84, "HSE06-D3(BJ)": 4.35, "rev-vdW-DF2": 3.66, "RPBE": 4.06}, {"member": "CH₃F", "note": "Its own record lists a doubt.", "r²SCAN+rVV10": 3.11, "CCSD(T) on a cluster": 3.47, "HSE06-D3(BJ)": 3.44, "rev-vdW-DF2": 2.95, "RPBE": 3.26, "ωB97M-V on a cluster": 3.4}, {"member": "COF₂", "note": "Its own record lists a doubt.", "r²SCAN+rVV10": 2.54, "CCSD(T) on a cluster": 2.91, "HSE06-D3(BJ)": 2.87, "rev-vdW-DF2": 2.38, "RPBE": 2.79, "ωB97M-V on a cluster": 2.82}, {"member": "HCl", "note": "Its own record lists a doubt.", "r²SCAN+rVV10": 1.29, "CCSD(T) on a cluster": 1.59, "HSE06-D3(BJ)": 1.4, "rev-vdW-DF2": 1.25, "RPBE": 1.38, "ωB97M-V on a cluster": 1.51}, {"member": "HF", "note": "Its own record lists a doubt.", "r²SCAN+rVV10": 1.12, "CCSD(T) on a cluster": 1.37, "HSE06-D3(BJ)": 1.24, "rev-vdW-DF2": 1.07, "RPBE": 1.18, "ωB97M-V on a cluster": 1.28}, {"member": "H₂O", "note": "Its own record lists a doubt.", "r²SCAN+rVV10": 1.41, "CCSD(T) on a cluster": 1.67, "HSE06-D3(BJ)": 1.52, "rev-vdW-DF2": 1.35, "RPBE": 1.44, "ωB97M-V on a cluster": 1.58}], "agreement": {"margin": 0.03, "all methods but RPBE and CCSD(T) on a cluster and ωB97M-V on a cluster": {"on_each_member's_sign": {"agree": 6, "disagree": 0}, "on_each_pair's_order": {"agree": 15, "disagree": 0}}, "all methods": {"on_each_member's_sign": {"agree": 6, "disagree": 0}, "on_each_pair's_order": {"agree": 15, "disagree": 0}}, "HSE06-D3(BJ) against r²SCAN+rVV10": {"on_each_member's_sign": {"agree": 6, "disagree": 0}, "on_each_pair's_order": {"agree": 15, "disagree": 0}, "mean_difference": 0.252, "mean_absolute_difference_as_percent_of_the_mean_size": 11.3, "mean_absolute_difference_in_changes_between_members_as_percent_of_their_mean_size": 14.2}, "rev-vdW-DF2 against r²SCAN+rVV10": {"on_each_member's_sign": {"agree": 6, "disagree": 0}, "on_each_pair's_order": {"agree": 15, "disagree": 0}, "mean_difference": -0.108, "mean_absolute_difference_as_percent_of_the_mean_size": 4.9, "mean_absolute_difference_in_changes_between_members_as_percent_of_their_mean_size": 5.6}, "RPBE against r²SCAN+rVV10": {"on_each_member's_sign": {"agree": 6, "disagree": 0}, "on_each_pair's_order": {"agree": 15, "disagree": 0}, "mean_difference": 0.133, "mean_absolute_difference_as_percent_of_the_mean_size": 6.0, "mean_absolute_difference_in_changes_between_members_as_percent_of_their_mean_size": 8.1}, "CCSD(T) on a cluster against r²SCAN+rVV10": {"on_each_member's_sign": {"agree": 5, "disagree": 0}, "on_each_pair's_order": {"agree": 10, "disagree": 0}, "mean_difference": 0.308, "mean_absolute_difference_as_percent_of_the_mean_size": 16.3, "mean_absolute_difference_in_changes_between_members_as_percent_of_their_mean_size": 6.5}, "ωB97M-V on a cluster against r²SCAN+rVV10": {"on_each_member's_sign": {"agree": 5, "disagree": 0}, "on_each_pair's_order": {"agree": 10, "disagree": 0}, "mean_difference": 0.224, "mean_absolute_difference_as_percent_of_the_mean_size": 11.8, "mean_absolute_difference_in_changes_between_members_as_percent_of_their_mean_size": 7.1}}}, {"quantity": "the largest rise on the whole way from the reactants to the products, any desorption included, in eV", "methods_and_checks": ["Plane-wave PAW DFT on slabs in VASP 6.6.1, with no zero-point terms. A learned potential proposed the structures, r²SCAN+rVV10 converged them, and any other method is a single point on those. Where 17 saddles from the same search were set against experiments, mostly for small molecules on silicon and metals, r²SCAN+rVV10's energy from the gas was off by 0.38 eV on average (70% of their mean size), and too low in 16. Against seven measured activation energies of eliminations from silanes, halodisilanes and germanes in the gas, r²SCAN+rVV10 with zero-point terms was off by 0.18 eV on average (8%), and missed our mark on the changes between like reactions (0.28 eV off, or about 100% of their mean size). On those molecules ωB97M-V (7%) and CCSD(T) (5%) met our marks. The highest step of one atom's removal didn't predict the measured activation energies of eight whole etches of Si and SiO₂, and missed our mark. Three of those, all by halogens or their atoms, had a stage for which no path to a stable product was found, and the other five were off by 0.8 eV on average (about 80%). These checks, and any counts of repeated searches, are from calculations in our DFT code, another code. The quickest 26 of 28 steps that were searched afresh in both codes had the same sort of outcome, though in one a search found only a part of the path. Their r²SCAN+rVV10 barriers and other energies differed by a mean 0.018 eV (under 2%), and by at most 0.05 eV but for two reaction energies (0.13 and 0.28 eV), whose searches probably found different products. The other 2 weren't compared. RPBE has no dispersion term, so can put a state that dispersion binds, as it does a large adsorbed molecule, far too high. The methods' agreement is therefore also counted without it. A value “on a cluster” is a hybrid's on the slab, corrected to the named method on a cluster that is cut from it, and so isn't independent of that hybrid's."], "members": [{"member": "CF₄", "note": "Its own record lists a doubt.", "r²SCAN+rVV10": 3.84, "HSE06-D3(BJ)": 4.35, "rev-vdW-DF2": 3.66, "RPBE": 4.24}, {"member": "CH₃F", "note": "Its own record lists a doubt.", "r²SCAN+rVV10": 3.11, "CCSD(T) on a cluster": 3.47, "HSE06-D3(BJ)": 3.44, "rev-vdW-DF2": 2.95, "RPBE": 3.31, "ωB97M-V on a cluster": 3.4}, {"member": "COF₂", "note": "Its own record lists a doubt.", "r²SCAN+rVV10": 2.54, "CCSD(T) on a cluster": 2.91, "HSE06-D3(BJ)": 2.87, "rev-vdW-DF2": 2.38, "RPBE": 2.93, "ωB97M-V on a cluster": 2.82}, {"member": "HCl", "note": "Its own record lists a doubt.", "r²SCAN+rVV10": 1.29, "CCSD(T) on a cluster": 1.59, "HSE06-D3(BJ)": 1.4, "rev-vdW-DF2": 1.25, "RPBE": 1.38, "ωB97M-V on a cluster": 1.51}, {"member": "HF", "note": "Its own record lists a doubt.", "r²SCAN+rVV10": 1.12, "CCSD(T) on a cluster": 1.37, "HSE06-D3(BJ)": 1.24, "rev-vdW-DF2": 1.07, "RPBE": 1.18, "ωB97M-V on a cluster": 1.28}, {"member": "H₂O", "note": "Its own record lists a doubt.", "r²SCAN+rVV10": 1.41, "CCSD(T) on a cluster": 1.67, "HSE06-D3(BJ)": 1.52, "rev-vdW-DF2": 1.35, "RPBE": 1.44, "ωB97M-V on a cluster": 1.58}], "agreement": {"margin": 0.03, "all methods but RPBE and CCSD(T) on a cluster and ωB97M-V on a cluster": {"on_each_member's_sign": {"agree": 6, "disagree": 0}, "on_each_pair's_order": {"agree": 15, "disagree": 0}}, "all methods": {"on_each_member's_sign": {"agree": 6, "disagree": 0}, "on_each_pair's_order": {"agree": 15, "disagree": 0}}, "HSE06-D3(BJ) against r²SCAN+rVV10": {"on_each_member's_sign": {"agree": 6, "disagree": 0}, "on_each_pair's_order": {"agree": 15, "disagree": 0}, "mean_difference": 0.252, "mean_absolute_difference_as_percent_of_the_mean_size": 11.3, "mean_absolute_difference_in_changes_between_members_as_percent_of_their_mean_size": 14.2}, "rev-vdW-DF2 against r²SCAN+rVV10": {"on_each_member's_sign": {"agree": 6, "disagree": 0}, "on_each_pair's_order": {"agree": 15, "disagree": 0}, "mean_difference": -0.108, "mean_absolute_difference_as_percent_of_the_mean_size": 4.9, "mean_absolute_difference_in_changes_between_members_as_percent_of_their_mean_size": 5.6}, "RPBE against r²SCAN+rVV10": {"on_each_member's_sign": {"agree": 6, "disagree": 0}, "on_each_pair's_order": {"agree": 15, "disagree": 0}, "mean_difference": 0.195, "mean_absolute_difference_as_percent_of_the_mean_size": 8.8, "mean_absolute_difference_in_changes_between_members_as_percent_of_their_mean_size": 14.6}, "CCSD(T) on a cluster against r²SCAN+rVV10": {"on_each_member's_sign": {"agree": 5, "disagree": 0}, "on_each_pair's_order": {"agree": 10, "disagree": 0}, "mean_difference": 0.308, "mean_absolute_difference_as_percent_of_the_mean_size": 16.3, "mean_absolute_difference_in_changes_between_members_as_percent_of_their_mean_size": 6.5}, "ωB97M-V on a cluster against r²SCAN+rVV10": {"on_each_member's_sign": {"agree": 5, "disagree": 0}, "on_each_pair's_order": {"agree": 10, "disagree": 0}, "mean_difference": 0.224, "mean_absolute_difference_as_percent_of_the_mean_size": 11.8, "mean_absolute_difference_in_changes_between_members_as_percent_of_their_mean_size": 7.1}}}, {"quantity": "the saddle's energy from the gas, in eV", "methods_and_checks": ["Plane-wave PAW DFT on slabs in VASP 6.6.1, with no zero-point terms. A learned potential proposed the structures, r²SCAN+rVV10 converged them, and any other method is a single point on those. Where 17 saddles from the same search were set against experiments, mostly for small molecules on silicon and metals, r²SCAN+rVV10's energy from the gas was off by 0.38 eV on average (70% of their mean size), and too low in 16. Against seven measured activation energies of eliminations from silanes, halodisilanes and germanes in the gas, r²SCAN+rVV10 with zero-point terms was off by 0.18 eV on average (8%), and missed our mark on the changes between like reactions (0.28 eV off, or about 100% of their mean size). On those molecules ωB97M-V (7%) and CCSD(T) (5%) met our marks. The highest step of one atom's removal didn't predict the measured activation energies of eight whole etches of Si and SiO₂, and missed our mark. Three of those, all by halogens or their atoms, had a stage for which no path to a stable product was found, and the other five were off by 0.8 eV on average (about 80%). These checks, and any counts of repeated searches, are from calculations in our DFT code, another code. The quickest 26 of 28 steps that were searched afresh in both codes had the same sort of outcome, though in one a search found only a part of the path. Their r²SCAN+rVV10 barriers and other energies differed by a mean 0.018 eV (under 2%), and by at most 0.05 eV but for two reaction energies (0.13 and 0.28 eV), whose searches probably found different products. The other 2 weren't compared. RPBE has no dispersion term, so can put a state that dispersion binds, as it does a large adsorbed molecule, far too high. The methods' agreement is therefore also counted without it. A value “on a cluster” is a hybrid's on the slab, corrected to the named method on a cluster that is cut from it, and so isn't independent of that hybrid's."], "members": [{"member": "CF₄", "note": "Its own record lists a doubt.", "r²SCAN+rVV10": 3.52, "HSE06-D3(BJ)": 4.16, "rev-vdW-DF2": 3.43, "RPBE": 4.24}, {"member": "CH₃F", "note": "Its own record lists a doubt.", "r²SCAN+rVV10": 2.67, "CCSD(T) on a cluster": 3.11, "HSE06-D3(BJ)": 3.09, "rev-vdW-DF2": 2.57, "RPBE": 3.31, "ωB97M-V on a cluster": 3.04}, {"member": "COF₂", "note": "Its own record lists a doubt.", "r²SCAN+rVV10": 2.12, "CCSD(T) on a cluster": 2.58, "HSE06-D3(BJ)": 2.54, "rev-vdW-DF2": 2.05, "RPBE": 2.93, "ωB97M-V on a cluster": 2.49}, {"member": "HCl", "note": "Its own record lists a doubt.", "r²SCAN+rVV10": 1.0, "CCSD(T) on a cluster": 1.31, "HSE06-D3(BJ)": 1.11, "rev-vdW-DF2": 0.99, "RPBE": 1.41, "ωB97M-V on a cluster": 1.22}, {"member": "HF", "note": "Its own record lists a doubt.", "r²SCAN+rVV10": 0.75, "CCSD(T) on a cluster": 1.09, "HSE06-D3(BJ)": 0.94, "rev-vdW-DF2": 0.77, "RPBE": 1.13, "ωB97M-V on a cluster": 0.97}, {"member": "H₂O", "note": "Its own record lists a doubt.", "r²SCAN+rVV10": 0.92, "CCSD(T) on a cluster": 1.25, "HSE06-D3(BJ)": 1.07, "rev-vdW-DF2": 0.91, "RPBE": 1.33, "ωB97M-V on a cluster": 1.15}], "agreement": {"margin": 0.03, "all methods but RPBE and CCSD(T) on a cluster and ωB97M-V on a cluster": {"on_each_member's_sign": {"agree": 6, "disagree": 0}, "on_each_pair's_order": {"agree": 15, "disagree": 0}}, "all methods": {"on_each_member's_sign": {"agree": 6, "disagree": 0}, "on_each_pair's_order": {"agree": 15, "disagree": 0}}, "HSE06-D3(BJ) against r²SCAN+rVV10": {"on_each_member's_sign": {"agree": 6, "disagree": 0}, "on_each_pair's_order": {"agree": 15, "disagree": 0}, "mean_difference": 0.322, "mean_absolute_difference_as_percent_of_the_mean_size": 17.6, "mean_absolute_difference_in_changes_between_members_as_percent_of_their_mean_size": 18.2}, "rev-vdW-DF2 against r²SCAN+rVV10": {"on_each_member's_sign": {"agree": 6, "disagree": 0}, "on_each_pair's_order": {"agree": 15, "disagree": 0}, "mean_difference": -0.0433, "mean_absolute_difference_as_percent_of_the_mean_size": 2.7, "mean_absolute_difference_in_changes_between_members_as_percent_of_their_mean_size": 4.5}, "RPBE against r²SCAN+rVV10": {"on_each_member's_sign": {"agree": 6, "disagree": 0}, "on_each_pair's_order": {"agree": 15, "disagree": 0}, "mean_difference": 0.562, "mean_absolute_difference_as_percent_of_the_mean_size": 30.7, "mean_absolute_difference_in_changes_between_members_as_percent_of_their_mean_size": 16.4}, "CCSD(T) on a cluster against r²SCAN+rVV10": {"on_each_member's_sign": {"agree": 5, "disagree": 0}, "on_each_pair's_order": {"agree": 10, "disagree": 0}, "mean_difference": 0.376, "mean_absolute_difference_as_percent_of_the_mean_size": 25.2, "mean_absolute_difference_in_changes_between_members_as_percent_of_their_mean_size": 8.1}, "ωB97M-V on a cluster against r²SCAN+rVV10": {"on_each_member's_sign": {"agree": 5, "disagree": 0}, "on_each_pair's_order": {"agree": 10, "disagree": 0}, "mean_difference": 0.282, "mean_absolute_difference_as_percent_of_the_mean_size": 18.9, "mean_absolute_difference_in_changes_between_members_as_percent_of_their_mean_size": 8.9}}}, {"quantity": "the adsorption energy, in eV", "methods_and_checks": ["Plane-wave PAW DFT on slabs in VASP 6.6.1, with no zero-point terms. A learned potential proposed the structures, r²SCAN+rVV10 converged them, and any other method is a single point on those. Where 17 saddles from the same search were set against experiments, mostly for small molecules on silicon and metals, r²SCAN+rVV10's energy from the gas was off by 0.38 eV on average (70% of their mean size), and too low in 16. Against seven measured activation energies of eliminations from silanes, halodisilanes and germanes in the gas, r²SCAN+rVV10 with zero-point terms was off by 0.18 eV on average (8%), and missed our mark on the changes between like reactions (0.28 eV off, or about 100% of their mean size). On those molecules ωB97M-V (7%) and CCSD(T) (5%) met our marks. The highest step of one atom's removal didn't predict the measured activation energies of eight whole etches of Si and SiO₂, and missed our mark. Three of those, all by halogens or their atoms, had a stage for which no path to a stable product was found, and the other five were off by 0.8 eV on average (about 80%). These checks, and any counts of repeated searches, are from calculations in our DFT code, another code. The quickest 26 of 28 steps that were searched afresh in both codes had the same sort of outcome, though in one a search found only a part of the path. Their r²SCAN+rVV10 barriers and other energies differed by a mean 0.018 eV (under 2%), and by at most 0.05 eV but for two reaction energies (0.13 and 0.28 eV), whose searches probably found different products. The other 2 weren't compared. RPBE has no dispersion term, so can put a state that dispersion binds, as it does a large adsorbed molecule, far too high. The methods' agreement is therefore also counted without it. A value “on a cluster” is a hybrid's on the slab, corrected to the named method on a cluster that is cut from it, and so isn't independent of that hybrid's."], "members": [{"member": "CF₄", "note": "Its own record lists a doubt.", "r²SCAN+rVV10": -0.32, "HSE06-D3(BJ)": -0.19, "rev-vdW-DF2": -0.23, "RPBE": 0.18, "ωB97M-V on a cluster": -0.2}, {"member": "CH₃F", "note": "Its own record lists a doubt.", "r²SCAN+rVV10": -0.45, "CCSD(T) on a cluster": -0.35, "HSE06-D3(BJ)": -0.35, "rev-vdW-DF2": -0.38, "RPBE": 0.06, "ωB97M-V on a cluster": -0.36}, {"member": "COF₂", "note": "Its own record lists a doubt.", "r²SCAN+rVV10": -0.42, "CCSD(T) on a cluster": -0.34, "HSE06-D3(BJ)": -0.33, "rev-vdW-DF2": -0.33, "RPBE": 0.14, "ωB97M-V on a cluster": -0.34}, {"member": "HCl", "note": "Its own record lists a doubt.", "r²SCAN+rVV10": -0.3, "CCSD(T) on a cluster": -0.27, "HSE06-D3(BJ)": -0.3, "rev-vdW-DF2": -0.26, "RPBE": 0.02, "ωB97M-V on a cluster": -0.29}, {"member": "HF", "note": "Its own record lists a doubt.", "r²SCAN+rVV10": -0.37, "CCSD(T) on a cluster": -0.28, "HSE06-D3(BJ)": -0.29, "rev-vdW-DF2": -0.3, "RPBE": -0.05, "ωB97M-V on a cluster": -0.31}, {"member": "H₂O", "note": "Its own record lists a doubt.", "r²SCAN+rVV10": -0.49, "CCSD(T) on a cluster": -0.43, "HSE06-D3(BJ)": -0.44, "rev-vdW-DF2": -0.44, "RPBE": -0.11, "ωB97M-V on a cluster": -0.44}], "agreement": {"margin": 0.03, "all methods but RPBE and ωB97M-V on a cluster and CCSD(T) on a cluster": {"on_each_member's_sign": {"agree": 6, "disagree": 0}, "on_each_pair's_order": {"agree": 10, "disagree": 0, "too_close_to_tell": 5}}, "all methods": {"on_each_member's_sign": {"agree": 2, "disagree": 3, "too_close_to_tell": 1}, "on_each_pair's_order": {"agree": 8, "disagree": 4, "too_close_to_tell": 3}}, "HSE06-D3(BJ) against r²SCAN+rVV10": {"on_each_member's_sign": {"agree": 6, "disagree": 0}, "on_each_pair's_order": {"agree": 11, "disagree": 0, "too_close_to_tell": 4}, "mean_difference": 0.075, "mean_absolute_difference_as_percent_of_the_mean_size": 19.1, "mean_absolute_difference_in_changes_between_members_as_percent_of_their_mean_size": 58.3}, "rev-vdW-DF2 against r²SCAN+rVV10": {"on_each_member's_sign": {"agree": 6, "disagree": 0}, "on_each_pair's_order": {"agree": 12, "disagree": 0, "too_close_to_tell": 3}, "mean_difference": 0.0683, "mean_absolute_difference_as_percent_of_the_mean_size": 17.4, "mean_absolute_difference_in_changes_between_members_as_percent_of_their_mean_size": 26.6}, "RPBE against r²SCAN+rVV10": {"on_each_member's_sign": {"agree": 2, "disagree": 3, "too_close_to_tell": 1}, "on_each_pair's_order": {"agree": 9, "disagree": 4, "too_close_to_tell": 2}, "mean_difference": 0.432, "mean_absolute_difference_as_percent_of_the_mean_size": 110.2, "mean_absolute_difference_in_changes_between_members_as_percent_of_their_mean_size": 136.0}, "ωB97M-V on a cluster against r²SCAN+rVV10": {"on_each_member's_sign": {"agree": 6, "disagree": 0}, "on_each_pair's_order": {"agree": 11, "disagree": 0, "too_close_to_tell": 4}, "mean_difference": 0.0683, "mean_absolute_difference_as_percent_of_the_mean_size": 17.4, "mean_absolute_difference_in_changes_between_members_as_percent_of_their_mean_size": 49.6}, "CCSD(T) on a cluster against r²SCAN+rVV10": {"on_each_member's_sign": {"agree": 5, "disagree": 0}, "on_each_pair's_order": {"agree": 8, "disagree": 0, "too_close_to_tell": 2}, "mean_difference": 0.072, "mean_absolute_difference_as_percent_of_the_mean_size": 17.7, "mean_absolute_difference_in_changes_between_members_as_percent_of_their_mean_size": 37.0}}}, {"quantity": "the reaction energy, in eV", "methods_and_checks": ["Plane-wave PAW DFT on slabs in VASP 6.6.1, with no zero-point terms. A learned potential proposed the structures, r²SCAN+rVV10 converged them, and any other method is a single point on those. Where 17 saddles from the same search were set against experiments, mostly for small molecules on silicon and metals, r²SCAN+rVV10's energy from the gas was off by 0.38 eV on average (70% of their mean size), and too low in 16. Against seven measured activation energies of eliminations from silanes, halodisilanes and germanes in the gas, r²SCAN+rVV10 with zero-point terms was off by 0.18 eV on average (8%), and missed our mark on the changes between like reactions (0.28 eV off, or about 100% of their mean size). On those molecules ωB97M-V (7%) and CCSD(T) (5%) met our marks. The highest step of one atom's removal didn't predict the measured activation energies of eight whole etches of Si and SiO₂, and missed our mark. Three of those, all by halogens or their atoms, had a stage for which no path to a stable product was found, and the other five were off by 0.8 eV on average (about 80%). These checks, and any counts of repeated searches, are from calculations in our DFT code, another code. The quickest 26 of 28 steps that were searched afresh in both codes had the same sort of outcome, though in one a search found only a part of the path. Their r²SCAN+rVV10 barriers and other energies differed by a mean 0.018 eV (under 2%), and by at most 0.05 eV but for two reaction energies (0.13 and 0.28 eV), whose searches probably found different products. The other 2 weren't compared. RPBE has no dispersion term, so can put a state that dispersion binds, as it does a large adsorbed molecule, far too high. The methods' agreement is therefore also counted without it. A value “on a cluster” is a hybrid's on the slab, corrected to the named method on a cluster that is cut from it, and so isn't independent of that hybrid's."], "members": [{"member": "CF₄", "note": "Its own record lists a doubt. It's to the lowest product found. The path's own is -0.35 eV in r²SCAN+rVV10.", "r²SCAN+rVV10": -0.44, "HSE06-D3(BJ)": -0.23, "rev-vdW-DF2": -0.48, "RPBE": -0.5}, {"member": "CH₃F", "note": "Its own record lists a doubt.", "r²SCAN+rVV10": -0.73, "CCSD(T) on a cluster": -0.81, "HSE06-D3(BJ)": -0.7, "rev-vdW-DF2": -0.79, "RPBE": -1.02, "ωB97M-V on a cluster": -0.71}, {"member": "COF₂", "note": "Its own record lists a doubt. It's to the lowest product found. The path's own is -0.87 eV in r²SCAN+rVV10.", "r²SCAN+rVV10": -1.07, "HSE06-D3(BJ)": -0.97, "rev-vdW-DF2": -1.09, "RPBE": -1.19}, {"member": "HCl", "note": "Its own record lists a doubt.", "r²SCAN+rVV10": -0.22, "CCSD(T) on a cluster": -0.2, "HSE06-D3(BJ)": -0.24, "rev-vdW-DF2": -0.3, "RPBE": -0.87, "ωB97M-V on a cluster": -0.22}, {"member": "HF", "note": "Its own record lists a doubt.", "r²SCAN+rVV10": -0.77, "CCSD(T) on a cluster": -0.79, "HSE06-D3(BJ)": -0.72, "rev-vdW-DF2": -0.79, "RPBE": -1.35, "ωB97M-V on a cluster": -0.75}, {"member": "H₂O", "note": "Its own record lists a doubt.", "r²SCAN+rVV10": -0.42, "CCSD(T) on a cluster": -0.44, "HSE06-D3(BJ)": -0.41, "rev-vdW-DF2": -0.47, "RPBE": -0.99, "ωB97M-V on a cluster": -0.42}], "agreement": {"margin": 0.03, "all methods but RPBE and CCSD(T) on a cluster and ωB97M-V on a cluster": {"on_each_member's_sign": {"agree": 6, "disagree": 0}, "on_each_pair's_order": {"agree": 12, "disagree": 0, "too_close_to_tell": 3}}, "all methods": {"on_each_member's_sign": {"agree": 6, "disagree": 0}, "on_each_pair's_order": {"agree": 10, "disagree": 2, "too_close_to_tell": 3}}, "HSE06-D3(BJ) against r²SCAN+rVV10": {"on_each_member's_sign": {"agree": 6, "disagree": 0}, "on_each_pair's_order": {"agree": 12, "disagree": 0, "too_close_to_tell": 3}, "mean_difference": 0.0633, "mean_absolute_difference_as_percent_of_the_mean_size": 11.5, "mean_absolute_difference_in_changes_between_members_as_percent_of_their_mean_size": 25.8}, "rev-vdW-DF2 against r²SCAN+rVV10": {"on_each_member's_sign": {"agree": 6, "disagree": 0}, "on_each_pair's_order": {"agree": 13, "disagree": 0, "too_close_to_tell": 2}, "mean_difference": -0.045, "mean_absolute_difference_as_percent_of_the_mean_size": 7.4, "mean_absolute_difference_in_changes_between_members_as_percent_of_their_mean_size": 7.7}, "RPBE against r²SCAN+rVV10": {"on_each_member's_sign": {"agree": 6, "disagree": 0}, "on_each_pair's_order": {"agree": 11, "disagree": 2, "too_close_to_tell": 2}, "mean_difference": -0.378, "mean_absolute_difference_as_percent_of_the_mean_size": 62.2, "mean_absolute_difference_in_changes_between_members_as_percent_of_their_mean_size": 82.5}, "CCSD(T) on a cluster against r²SCAN+rVV10": {"on_each_member's_sign": {"agree": 4, "disagree": 0}, "on_each_pair's_order": {"agree": 5, "disagree": 0, "too_close_to_tell": 1}, "mean_difference": -0.025, "mean_absolute_difference_as_percent_of_the_mean_size": 6.5, "mean_absolute_difference_in_changes_between_members_as_percent_of_their_mean_size": 15.3}, "ωB97M-V on a cluster against r²SCAN+rVV10": {"on_each_member's_sign": {"agree": 4, "disagree": 0}, "on_each_pair's_order": {"agree": 6, "disagree": 0}, "mean_difference": 0.01, "mean_absolute_difference_as_percent_of_the_mean_size": 1.9, "mean_absolute_difference_in_changes_between_members_as_percent_of_their_mean_size": 4.1}}}]}